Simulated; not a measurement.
{"formula": "Sc5SnTe5", "space_group": "C2/m", "property": "orbital make-up of the electronic states", "method": {"name": "r²SCAN+rVV10, with Löwdin's projections of the states", "program": "our DFT code", "known_error": "In our tests on 61 crystals, our DFT code and VASP agreed within 0.05 eV on a centre and 1 point on a share nine times in ten, but another choice of orbitals often changes a share by 10 to 60% of itself, and typically moves a centre by 0.1 eV, or by 0.3 for an early metal's d and 0.7 for a metal's p."}, "notes": ["Our DFT code projects the states on free atoms' orbitals, made orthogonal by Löwdin's method, and our own script averages over energy, so counts and shares are approximate.", "A shell's centre is the mean energy of the middle 80% of its filled states, over all its element's atoms, and its marks are the means around their 10% and 90% points. Its count includes its share of the bonds, so a formally empty shell has one too.", "Energies are from the Fermi level, and states are counted down to −17 eV. A shell may have gaps between its marks, so its centre is a mean and needn't be a level. Weight in a distant band can pull a mark far out, and the centre too.", "Densities of states are of both spins, and are converged to about 5%, except beside narrow peaks and in dips. Those at the Fermi level are averaged over about 0.1 eV, so beside a steep edge they take in its tail.", "The rest of the states lies in shells that aren't named, such as most elements' outer s, or in no orbital, as between the atoms. Most metals' empty p shells aren't projected on, so their neighbours' counts and shares take in part of that weight.", "The d shell of Sc is wide enough to take in part of the neighbours' states, so its weight in the filled states and at the Fermi level can be too high.", "These states are calculated without spin–orbit coupling, which would split Sn 5p and Te 5p."], "values": {"filled_shells": {"Sc 3d": {"electrons_per_atom": 1.8, "centre_eV": -2.82, "lower_mark_eV": null, "upper_mark_eV": -0.8}, "Sn 5s": {"electrons_per_atom": 1.5, "centre_eV": -7.75, "lower_mark_eV": -8.0, "upper_mark_eV": -5.6}, "Sn 5p": {"electrons_per_atom": 3.4, "centre_eV": -2.08, "lower_mark_eV": -4.7, "upper_mark_eV": -1.2}, "Te 5s": {"electrons_per_atom": 1.7, "centre_eV": -12.02, "lower_mark_eV": -12.6, "upper_mark_eV": -11.0}, "Te 5p": {"electrons_per_atom": 4.7, "centre_eV": -3.64, "lower_mark_eV": -5.1, "upper_mark_eV": -2.0}}, "states_at_the_fermi_level_per_eV_per_atom": 0.26, "mean_states_per_eV_per_atom_in_ranges_from_the_fermi_level": {"−1.5 to 0 eV": 0.25, "−0.3 to 0 eV": 0.22, "0 to 0.3 eV": 0.36, "0 to 1.5 eV": 1.1}, "shares_at_the_fermi_level_percent": {"Sc 3d": 84, "Te 5p": 7, "Sn 5p": 3, "the rest": 6}, "states_at_the_fermi_level_per_eV_per_atom_of_its_element": {"Sc 3d": 0.49, "Sn 5s": 0.001, "Sn 5p": 0.083, "Te 5s": 0.001, "Te 5p": 0.04}}, "structure": {"cell": {"a": 13.05, "b": 5.854, "c": 8.233, "beta": 108.4}, "sites": [["Sc", "2a", 0, 0, 0], ["Sc", "4i", 0.3379, 0, 0.1683], ["Sc", "4i", 0.3378, 0, 0.6699], ["Sn", "2b", 0, 0.5, 0], ["Te", "2d", 0, 0.5, 0.5], ["Te", "4i", 0.1671, 0, 0.3358], ["Te", "4i", 0.1671, 0, 0.8317]], "relaxed_in": "r²SCAN+rVV10", "starting_structure": "a calculated one from the Alexandria database"}, "ground_state": {"method": "r²SCAN+rVV10", "program": "our DFT code", "energy_above_hull_meV_per_atom": 19, "magnetic_order": "none"}, "notes_on_the_results": {"notes": ["Part of Sc 3d lies far down, among the s bands, which pull its lower mark down to −7.0 eV, so that isn't given as a value.", "Within 1.5 eV of the Fermi level the density of states, per eV and atom and averaged over about 0.1 eV, is highest (2.58) at the upper end of that range. Within 1.5 eV of the Fermi level it is lowest (0.064) at −0.60 eV."]}, "run_times": {"this_property": ["Our DFT code, r²SCAN+rVV10 single point with density of states (11 atoms, 245 k-points, 1,521-point k-mesh for the density of states): 68 s on 16 vCPUs (AMD EPYC)."]}}